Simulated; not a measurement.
{"formula": "ZnIn4P4S", "space_group": "R3m", "property": "surface energy and band edges", "of": {"face": "(1 1 -2 0)", "termination": "ZnIn4P4S, with ZnIn4P4S at 2.06 Å beneath it as cut"}, "method": {"name": "r²SCAN+rVV10 on a slab, with HSE06 for the band edges that are marked so", "program": "dft", "known_error": "In our tests on ten faces, ionisation energies were on average 0.4 eV off in HSE06 and 0.8 in r²SCAN, and up to 1.1 and 1.7 too low (MgO), and seven faces' affinities 0.3 and 0.4 eV off on average, and up to 0.9 and 1.2; the surface energy is untested."}, "notes": ["The cut breaks 6.7 In–P (2.52 to 2.53 Å) and 1.7 Zn–S (2.49 Å) bonds per nm², for the two new faces together.", "The slab is bare and stoichiometric. A learned potential (PET-OMat) chose its cut and starting positions, from which r²SCAN+rVV10 relaxed it, with its middle held. A reconstruction may have been missed."], "caution": "The crystal's structure or ground state is in some doubt; see the notes after the results.", "values": {"surface_energy_J_per_m2": 0.78, "ionisation_energy_eV": 5.26, "electron_affinity_eV": 4.27, "ionisation_energy_hse06_eV": 5.44, "electron_affinity_hse06_eV": 4.06, "gap_at_face_eV": 0.98, "tensile_surface_stress_averaged_over_directions_N_per_m": 0.4, "outer_atoms_move_out_from_slab_middle_A": {"Zn": -0.69, "In": {"least": -0.46, "greatest": -0.35}, "P": 0.28, "S": -0.29}}, "structure": {"cell": {"a": 4.113, "c": 50.026}, "sites": [["Zn", "3a", 0, 0, 0], ["In", "3a", 0, 0, 0.2001], ["In", "3a", 0, 0, 0.3966], ["In", "3a", 0, 0, 0.6015], ["In", "3a", 0, 0, 0.7983], ["P", "3a", 0, 0, 0.0461], ["P", "3a", 0, 0, 0.2513], ["P", "3a", 0, 0, 0.4478], ["P", "3a", 0, 0, 0.8495], ["S", "3a", 0, 0, 0.6516]], "relaxed_in": "r²SCAN+rVV10", "starting_structure": "a calculated one, made by putting other elements into a structure from the Materials Project or the Crystallography Open Database and relaxing it with the learned potential PET-OMat", "slab": {"atoms": 80, "thickness_A": 16.5, "surface_cell": {"a": 7.12, "b": 16.84, "gamma": 81.9}}}, "ground_state": {"method": "r²SCAN+rVV10", "program": "dft", "energy_above_hull_meV_per_atom": 38, "magnetic_order": "none"}, "notes_on_the_results": {"notes": ["The remaining notes are on the crystal's structure and ground state.", "At its size, the gap in r²SCAN+rVV10 is typically 20 to 40% too narrow, by our tests, and can be under half the real one."]}, "run_times": {"this_property": ["The learned potential PET-OMat, first guess at the structure, which DFT may not use (10 atoms): 7 s on 4 vCPUs (AMD EPYC).", "The learned potential PET-OMat, screening and relaxations of candidate slabs, 4 runs (at most 128 atoms): from 41 s (1 face) to 7.3 min (14 faces) on 16 vCPUs, summing to 12 min.", "r²SCAN+rVV10 relaxation in a fixed cell, 4 runs (cell with vacuum): from 44 s (50 atoms, 8 k-points, 4 steps) to 99 s (80 atoms, 8 k-points, 6 steps) on 16 vCPUs (AMD EPYC), summing to 4.7 min.", "r²SCAN+rVV10 single point, 24 runs: from 11 s (20 atoms, 80 k-points) to 8.3 min (100 atoms, 28 k-points, cell with vacuum) on 16 vCPUs (AMD EPYC), summing to 58 min.", "r²SCAN+rVV10 single point (10 atoms, 136 k-points): 27 s on 4 vCPUs (AMD EPYC).", "r²SCAN+rVV10 single point with band energies, 2 runs (80 atoms, cell with vacuum): 2.4 min (7 k-points, bands at 15 k-points) and 2.7 min (8 k-points, bands at 17 k-points) on 16 vCPUs (AMD EPYC).", "r²SCAN+rVV10 single point with band energies (10 atoms, 100 k-points, bands at 1 k-point): 11 s on 4 vCPUs (AMD EPYC).", "HSE06 single point, 3 runs: from 20 s (10 atoms, 100 k-points) to 2.7 min (50 atoms, 4 k-points, cell with vacuum) on 16 vCPUs (AMD EPYC), summing to 5.1 min.", "Together these used 23 vCPU-hours.", "These runs were for 8 cuts of its faces together."]}}